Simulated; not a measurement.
{"series": "Knocking Ge, kicked with one shared ligand, off Si₀.₅Ge₀.₅(100)-(2×1), with one H on each dimer atom, along the normal, after a modification (added O)", "what_changes": "the coverage, and with it the site", "about": "These values are gathered from the members' own records, and the series may have further members that aren't given here. A pair of members is compared in the methods that have both. The methods disagree on it if two put it in opposite orders, each by more than any stated margin, and it's otherwise too close to tell if one is within that margin. Signs are counted likewise. A percentage is null where the mean size is within the margin. Agreement between methods doesn't show that they're right.", "quantities": [{"quantity": "the frozen removal energy, in eV", "methods_and_checks": ["In VASP, on few k-points. The energy to take the kicked atoms far away with every atom frozen, theirs and the slab's, as single points on the r²SCAN structure. The slab and the free atoms are each neutral, and each the lowest that a few starting spins led to. The other methods start from r²SCAN's electronic states, and only rVV10 has long-range dispersion. Nothing relaxes, so it's more than a desorption energy. It can't be measured."], "members": [{"member": "16 in the cell, or 13.1 per nm²: GeO from atom 84, with 4 bonds to Ge and Si", "r²SCAN": 8.36, "r²SCAN+rVV10": 8.61, "PBEsol": 8.06, "RPBE": 6.66, "HSE06": 8.55}, {"member": "24 in the cell, or 19.6 per nm²: GeO from atom 91, with 4 bonds to Ge, O and Si", "r²SCAN": 6.61, "r²SCAN+rVV10": 6.9, "PBEsol": 6.58, "RPBE": 5.01, "HSE06": 6.59}], "agreement": {"margin": 0.1, "all methods": {"on_each_member's_sign": {"agree": 2, "disagree": 0}, "on_each_pair's_order": {"agree": 1, "disagree": 0}}, "r²SCAN+rVV10 against r²SCAN": {"on_each_member's_sign": {"agree": 2, "disagree": 0}, "on_each_pair's_order": {"agree": 1, "disagree": 0}, "mean_difference": 0.27, "mean_absolute_difference_as_percent_of_the_mean_size": 3.6, "mean_absolute_difference_in_changes_between_members_as_percent_of_their_mean_size": 2.3}, "PBEsol against r²SCAN": {"on_each_member's_sign": {"agree": 2, "disagree": 0}, "on_each_pair's_order": {"agree": 1, "disagree": 0}, "mean_difference": -0.165, "mean_absolute_difference_as_percent_of_the_mean_size": 2.2, "mean_absolute_difference_in_changes_between_members_as_percent_of_their_mean_size": 15.4}, "RPBE against r²SCAN": {"on_each_member's_sign": {"agree": 2, "disagree": 0}, "on_each_pair's_order": {"agree": 1, "disagree": 0}, "mean_difference": -1.65, "mean_absolute_difference_as_percent_of_the_mean_size": 22.0, "mean_absolute_difference_in_changes_between_members_as_percent_of_their_mean_size": 5.7}, "HSE06 against r²SCAN": {"on_each_member's_sign": {"agree": 2, "disagree": 0}, "on_each_pair's_order": {"agree": 1, "disagree": 0}, "mean_difference": 0.085, "mean_absolute_difference_as_percent_of_the_mean_size": 1.4, "mean_absolute_difference_in_changes_between_members_as_percent_of_their_mean_size": 12.0}}}]}